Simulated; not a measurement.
{"formula": "Y14ScMg", "space_group": "Amm2", "property": "magnetic ground state among collinear orders", "method": {"name": "r²SCAN", "program": "dft", "known_error": "On metals with no moment on V to Ni or in an f shell in our tests, it told rightly whether a magnet has a net moment or is an antiferromagnet in 4 of 7, gave moments to 7 of 18 that have no magnetic order, and made weak magnets' moments several times too large. Its competing phases and elements may have used any of our builds. Put on one zero, their energies agreed within 0.13 meV per atom in nine of ten, but about one magnetic run in fifty ended in another state."}, "notes": ["The moments are spins alone, and a site's is that within a sphere whose radius is about 0.4 of its atom's shortest bond.", "A label such as Y1 counts that element's sites, in the structure's order.", "r²SCAN can give a metal moments that are too large, or that the real one lacks, and can choose the wrong order."], "caution": "Some of these results are doubtful; see the notes after them.", "values": {"magnetic_order": "antiferromagnetic", "kind_of_order_is_decided_in_this_method": true, "net_moment_μB_per_formula_unit": 0.0, "site_moments_μB": {"Y1": [0.49, -0.49], "Y2": [0.43, -0.43], "Y3": [0.42, -0.42], "Y4": [0.34, -0.34], "Y5": [0.03, -0.03], "Y6": [0.11, -0.11], "Y7": [0.13, -0.13], "Sc": [0.61, -0.61]}, "list_of_orders": [{"order": "the ground state's order (spins opposed in none of the Y2–Y4 pairs at 3.85 Å and all of the Y1–Y2 pairs at 4.31 Å)", "energy_meV_per_magnetic_atom": -22}, {"order": "spins opposed in all of the Y3–Y6 pairs at 3.53 Å (0.3 μB on Sc)", "energy_meV_per_magnetic_atom": -14.0}, {"order": "spins opposed in all of the Y3–Y6 pairs at 3.53 Å and all of the Y4–Y5 pairs at 3.57 Å (0.3 μB on Sc)", "energy_meV_per_magnetic_atom": -12.5}, {"order": "parallel spins (0.4 μB on Sc)", "energy_meV_per_magnetic_atom": 0}]}, "structure": {"cell": {"a": 11.032, "b": 8.524, "c": 11.024}, "sites": [["Y", "2a", 0, 0, 0], ["Y", "2a", 0, 0, 0.4503], ["Y", "4c", 0.2287, 0, 0.2221], ["Y", "4c", 0.2738, 0, 0.6637], ["Y", "4d", 0, 0.2067, 0.7242], ["Y", "4e", 0.5, 0.2146, 0.173], ["Y", "8f", 0.2594, 0.2165, 0.943], ["Sc", "2b", 0.5, 0, 0.4403], ["Mg", "2b", 0.5, 0, 0.8995]], "relaxed_in": "r²SCAN", "starting_structure": "a calculated one from the Alexandria database"}, "ground_state": {"method": "r²SCAN", "program": "dft", "energy_above_hull_meV_per_atom": 66}, "notes_on_the_results": {"notes": ["By their coarse meshes of k-points, the list's energies can be several meV off.", "Spins are parallel out to 3.84 Å, and opposed in all of the Y1–Y2 pairs at 4.30 Å and in all of the Y3–Y4 pairs at 4.34 Å. The spins form alternating (010) layers, 4.3 Å apart.", "This is the lowest state found from 67 collinear starts. The list's distances and energies, per magnetic atom, are from rougher runs with fewer k-points, on the structure relaxed from parallel spins. With the two compared states relaxed and with the full k-points, this state lies 25 meV per magnetic atom below parallel spins. The list leaves out further states, from −12.3 up. The atoms that count as magnetic here are 3/7 of the Y and all of the Sc."]}}